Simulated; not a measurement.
{"formula": "Y4Sb3Te", "space_group": "Pmmm", "property": "Mössbauer parameters", "of": {"nucleus": "121Sb"}, "method": {"name": "r²SCAN+rVV10", "program": "dft", "known_error": "In our tests its isomer shifts missed 16 measured ones by 0.5 mm/s on average, and its quadrupole couplings missed 83 measured ones of various elements, three of them Sb's, by 10% in the median."}, "notes": ["The parameters are for atoms at rest. Velocities are for the γ ray of 37.13 keV. The coupling is eQVzz, for the ground level's tabulated quadrupole moment Q of −543 mb (Stone, IAEA, INDC(NDS)-0833, 2021). A site's number counts its element's sites in the structure's order.", "The isomer shift is against InSb, from the density at the nucleus by a straight line that is fitted to the measured shifts of 16 sites. In our tests that line put InSb itself at +0.47 mm/s, and not at zero. How well it ranks similar crystals hasn't been tested.", "Spin–orbit coupling is left out, which can move the gradients at and beside Sb and Te. In our tests it moved some heavy elements' by next to nothing, and Bi's in Bi₂Se₃ by over half."], "caution": "Some of these results are doubtful; see the notes after them.", "values": {"sites": {"Sb1": {"isomer_shift_mm_per_s": 1.62, "quadrupole_coupling_mm_per_s": -0.71, "Vzz_1e21_V_per_m2": 1.63, "asymmetry": 0.78, "Vzz_axis": "along b (towards a neighbouring Y)"}, "Sb2": {"isomer_shift_mm_per_s": 1.6, "quadrupole_coupling_mm_per_s": -0.46, "Vzz_1e21_V_per_m2": 1.05, "asymmetry": 0.05, "Vzz_axis": "along b (towards a neighbouring Y)"}}, "mean_isomer_shift_mm_per_s": 1.6}, "structure": {"cell": {"a": 4.365, "b": 6.171, "c": 8.731}, "sites": [["Y", "1a", 0, 0, 0], ["Y", "1c", 0, 0, 0.5], ["Y", "2t", 0.5, 0.5, 0.2419], ["Sb", "1e", 0, 0.5, 0], ["Sb", "2s", 0.5, 0, 0.2518], ["Te", "1g", 0, 0.5, 0.5]], "relaxed_in": "r²SCAN+rVV10", "starting_structure": "a calculated one from the Alexandria database"}, "ground_state": {"method": "r²SCAN+rVV10", "program": "dft", "energy_above_hull_meV_per_atom": 2, "magnetic_order": "none"}, "notes_on_the_results": {"notes": ["At Sb1, a coarser mesh of k-points changes the quadrupole coupling by 0.04 mm/s.", "By Löwdin's projections, Sb1's valence shell holds 1.51 s and 4.01 p electrons, of which the p orbital along the axis of Vzz holds 1.33 electrons, and the two across it 1.34 each on average; Sb2's valence shell holds 1.53 s and 4.04 p electrons, of which the p orbital along the axis of Vzz holds 1.34 electrons, and the two across it 1.35 each on average. These counts move charge from anions to cations, so they compare only between sites with like neighbours, and to about 0.03 electron. In our tests an imbalance of under 0.2 electron followed the gradient poorly. In a few test crystals an s electron was worth about −19 mm/s of shift, and a p electron +1."]}, "run_times": {"this_property": ["r²SCAN+rVV10 single point with electric field gradients, 2 runs (8 atoms): 14 s (864 k-points) and 20 s (1,680 k-points) on 16 vCPUs (AMD EPYC).", "r²SCAN+rVV10 single point (8 atoms, 360 k-points): 35 s on 4 vCPUs (AMD EPYC).", "Together these used 11 vCPU-minutes."]}}